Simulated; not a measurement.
{"formula": "K4Mn3F12", "space_group": "I4_1/amd", "property": "relaxed structure and formation energy", "method": {"name": "r²SCAN+U (U = 1.7 eV on Mn)", "program": "dft", "known_error": "On oxides and halides with a U in our tests, it missed measured formation enthalpies by 0.03 eV per atom and volumes by 1% on average. Its competing phases and elements may have used any of our builds. Put on one zero, their energies agreed within 0.13 meV per atom in nine of ten, but about one magnetic run in fifty ended in another state."}, "notes": ["A learned potential took the relaxation's first steps, and DFT finished it. No distortion of lower symmetry was looked for, except any that an order of spins or orbitals brings, so the crystal may be unstable against one.", "The hull is built from a list of measured and predicted phases of these elements, in the same method. Most of those were relaxed by a learned potential and then loosely by DFT, which in a few left the potential's cell as it was.", "The energies of the metals with a U, and of O₂, F₂ and Cl₂, each have a shift that is fitted to measured formation enthalpies.", "In our tests on fluorides of Cr and Co, the method favoured the metal's higher valence by about 0.2 eV per metal atom, which bears on the energy above the hull.", "A label such as Mn1 counts that element's sites, in the structure's order.", "The formation energy is relative to bcc K, Mn's fitted energy and F₂'s fitted energy.", "In our tests on five chlorides and bromides, the gap in r²SCAN with a U was up to 1.5 eV too narrow. We have tested no fluoride, whose gap may be several eV too narrow.", "r²SCAN+U can choose the wrong magnetic order, or give one to a crystal that really has none."], "caution": "Some of these results are doubtful; see the notes after them.", "structure": {"origin_choice": 2, "cell": {"a": 8.356, "c": 16.31}, "sites": [["K", "16f", 0.2756, 0, 0], ["Mn", "4a", 0, 0.75, 0.125], ["Mn", "8e", 0, 0.25, 0.1205], ["F", "8e", 0, 0.25, 0.0035], ["F", "8e", 0, 0.25, 0.2346], ["F", "16h", 0, 0.0025, 0.8789], ["F", "16h", 0, 0.0299, 0.6305]], "relaxed_in": "r²SCAN+U (U = 1.7 eV on Mn)", "before_relaxation": {"source": "a measured one from the Crystallography Open Database", "space_group": "I4_1/amd", "origin_choice": 2, "cell": {"a": 8.322, "c": 16.43}, "sites": [["K", "16f", 0.2765, 0, 0], ["Mn", "4a", 0, 0.75, 0.125], ["Mn", "8e", 0, 0.25, 0.1181], ["F", "8e", 0, 0.25, 0.0038], ["F", "8e", 0, 0.25, 0.2294], ["F", "16h", 0, 0.0019, 0.8805], ["F", "16h", 0, 0.033, 0.633]]}}, "values": {"formation_energy_eV_per_atom": -3.007, "energy_above_hull_meV_per_atom": 0, "band_gap_eV": 1.56, "gap_is_direct": false, "least_direct_gap_eV": 1.63, "density_g_per_cm3": 3.2, "volume_Å3_per_atom": 14.98, "magnetic_order": "antiferromagnetic", "kind_of_order_is_decided_in_this_method": true, "net_moment_μB_per_formula_unit": 0.0, "dimensions_of_bonding": 3, "is_polar": false, "nearest_neighbours_Å": {"Mn–F": 1.84, "K–F": 2.82}, "neighbours": {"K": "12 F at 2.82 to 3.11 Å [KF₁₂ cuboctahedron]", "Mn1": "6 F (4 at 2.07 and 2 at 2.10 Å) [MnF₆ octahedron]", "Mn2": "6 F at 1.84 to 2.11 Å [MnF₆ octahedron, uneven bonds]", "F1 and F3": "2 Mn at 1.91 to 2.11 Å (178 to 180° apart) and 4 K at 2.97 to 3.11 Å", "F2 and F4": "1 Mn at 1.84 to 1.86 Å and 4 K at 2.82 to 2.89 Å"}, "shortest_distances_of_other_pairs_Å": {"K–Mn": 3.51, "K–K": 3.75}, "lowest_mixture_of_other_formulas": [{"formula": "K2MnF5", "space_group": "C2/c", "share_of_atoms": 0.421, "formation_energy_eV_per_atom": -2.996, "structure_is_by_analogy": true}, {"formula": "KMnF4", "space_group": "P2_1/c", "share_of_atoms": 0.316, "formation_energy_eV_per_atom": -2.971, "structure_is_from": "the Materials Project"}, {"formula": "KMnF3", "space_group": "Pm-3m", "share_of_atoms": 0.263, "formation_energy_eV_per_atom": -3.035, "structure_is_from": "the Materials Project"}], "energy_above_that_mixture_meV_per_atom": -8}, "measured": ["Measured at an unlisted temperature: a = 8.322 Å and c = 16.430 Å (Frenzen et al., Zeitschrift für anorganische und allgemeine Chemie 553, 75, 1987; COD 1538046). The relaxed volume is 0.1% larger. In the measured cell, the relaxed fractional coordinates put every atom within 0.09 Å of its measured place.", "Measured: volume 14.97 Å³/atom (diffraction)."], "notes_on_the_results": {"notes": ["Through its 6 F, Mn1 shares corners with 6 Mn (Mn–F–Mn 178 to 180°). Through its 6 F, Mn2 shares corners with 3 Mn (Mn–F–Mn 178 to 180°). That count leaves out K.", "Another structure of this formula, one built by analogy with a form of K₄Fe₃F₁₂, in space group C2/m, lies 19 meV per atom above the crystal.", "The relaxed crystal is itself among the listed phases, one from the Materials Project, and the Materials Project or the COD lists a sample in its space group.", "Occupations of the d shells' natural orbitals, out of 1 for each spin, with U = 1.7 eV on Mn: Mn1, majority 1.00 × 3, 0.99, 0.96 and minority 0.09, 0.07, 0.03 × 3; Mn2, majority 1.00 × 2, 0.99 × 2, 0.38 and minority 0.21, 0.13, 0.09, 0.07, 0.06.", "The electrons with a U may settle in several states, and this is the lowest that a search found in this cell.", "The band gap is indirect, from the zone-boundary point k = (0.5, 0.5, 0) to the zone-boundary point k = (0, 0, 1). The least direct gap lies at the zone-boundary point k = (0.5, 0.5, 0.5). Here k is in the reciprocal axes of the conventional cell."]}, "run_times": {"relaxation_and_ground_state": ["The learned potential PET-OMat, first guess at the structure, which DFT may not use (38 atoms): 7 s on 4 vCPUs (Intel Xeon).", "r²SCAN+U single point, 4 runs (38 atoms, 16 k-points, spin-polarised): from 28 s to 33 s (light settings) on 4 vCPUs (AMD EPYC), summing to 2.1 min.", "r²SCAN+U single point, 19 runs (spin-polarised): from 14 s to 36 s (both of those: 38 atoms, 32 k-points, light settings) on 16 vCPUs (AMD EPYC), summing to 7.5 min.", "r²SCAN+U search for the lowest filling of the orbitals, 2 runs (38 atoms, 9 k-points, spin-polarised, light settings): 43 s to 1.8 min each on 4 vCPUs (AMD EPYC).", "r²SCAN+U relaxation (38 atoms, 32 k-points, spin-polarised, 9 steps): 46 s on 16 vCPUs (AMD EPYC).", "r²SCAN+U single point with band energies, 3 runs (38 atoms, 75 k-points, spin-polarised): from 38 s (bands at 10 k-points) to 71 s (bands at 34 k-points) on 16 vCPUs (AMD EPYC), summing to 2.7 min.", "Together these used 3.2 vCPU-hours."]}}